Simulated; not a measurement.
{"reaction": "PdCp(allyl) + H2 → PdCpH + propene", "what": "Exchange of allyl in (allyl)(cyclopentadienyl)palladium with H2, in the gas", "ligands": {"Cp": "cyclopentadienyl", "allyl": "allyl"}, "about": "Each species is calculated as one uncharged molecule in vacuum, in its lowest form found, whatever its form in a real solid, liquid or vapour. Molecules are chosen to fill series, and some have never been made.", "series": ["Exchange of allyl in PdCp(allyl) with a co-reactant, in the gas"], "method": {"program": "The DFT code, in Gaussian basis sets, with all electrons and scalar relativity (X2C).", "structures": "Shapes, conformers and spins were searched with the learned potential OrbMol-v2. The lowest few of each spin were then relaxed in PBE0-D3(BJ), which also gave the harmonic vibrations. That used x2c-TZVPPall on C and H, and the energies' basis on other atoms.", "energies": "Single points on those structures, each with a search for lower electronic states, in x2c-TZVPPall (quadruple zeta from K on) with added diffuse functions, and with no counterpoise correction. Open shells are unrestricted, and so is a singlet where that lowers it. Each species has the spin that is lowest in ωB97M-V, which is the main method. ωB97M(2) is a double hybrid. Its second-order term can fail badly for a partly filled d shell, above all in the first row.", "CCSD(T)": "On restricted Hartree–Fock orbitals, in x2c-TZVPPall, plus MP2's change on going to x2c-QZVPPall with added diffuse functions. Hf to Hg instead have cc-pwCVTZ-PP and cc-pwCVQZ-PP, with core potentials. The valence is correlated, with any shells just under it, and the rest is frozen. It isn't extrapolated to a complete basis.", "thermal_terms": "An ideal gas at 1 bar, of rigid rotors with PBE0-D3(BJ)'s unscaled harmonic vibrations. The entropy of modes under about 100 cm⁻¹ is damped by Grimme's formula. Only one conformer counts, so entropies and free energies of floppy molecules are rough. All the methods share these terms, and the spin–orbit shift.", "charges_and_bond_orders": "Intrinsic charges and spin populations come from the DFT code's own form of intrinsic atomic orbitals, and bond orders are Wiberg–Mayer indices in similar orbitals.", "spin_orbit_coupling": "Its shift is that of self-consistent two-component PBE0, in a triple-zeta basis with spin–orbit core potentials on heavy atoms. A light degenerate radical has its first-order lowering instead, and a free F, Cl or Br atom has its hydride's shift plus that lowering (an atom's from the DFT code's built-in PBE atom)."}, "check_against_measurements": "This reaction counts as unchecked, as the check had too few cases like it. On 30 measured exchange enthalpies (nearly all the mean, per ligand, of replacing all of a centre's halides, methyls or hydrides with HF or water), ωB97M-V is off by a mean of 5 kJ/mol (11%), and passes the marks that were set beforehand.", "check_of_the_search": "Of 139 random reactions that were searched again, with 2.5 times the effort and other random starts, 0 of 263 species and 2 of 32 saddles came out over 4 kJ/mol lower. The largest fall in a barrier was 41 kJ/mol (13%). The reaction enthalpies moved by a mean of 0.1 kJ/mol (0.04%). That leaves out 1 whose repeat hadn't ended.", "products_less_reactants": {"enthalpy_at_298_K_kJ_per_mol": {"ωB97M-V": 111.9, "PBE0-D3(BJ)": 119.3, "r²SCAN-D4": 133.7, "ωB97M(2)": 142.4, "CCSD(T)": 133.9}, "agreement": "The 5 values agree on its sign. They span 30 kJ/mol, or 27% of ωB97M-V's.", "its_parts_kJ_per_mol": {"ωB97M-V electronic energy": 102.1, "spin–orbit shift": -0.2, "PBE0-D3(BJ) zero-point energy": 13.6, "heating to 298 K": -3.5}, "PBE0-D3(BJ)_entropy_at_298_K_J_per_mol_K": 75, "ωB97M-V_Gibbs_energy_at_1_bar_kJ_per_mol": {"298 K": 89, "500 K": 74, "700 K": 60}, "D3(BJ)_dispersion's_part_of_PBE0's_value_kJ_per_mol": 9.5}, "barrier": {"path": "One step, in the reactant's spin, in which one molecule of the co-reactant binds to the centre, and passes a hydrogen to the leaving ligand's donor atom. No other mechanism was searched, and one may be faster. Oxidative addition followed by reductive elimination, a common path on a centre with d electrons to spare, wasn't searched.", "search": "It's the lowest found in 24 tries with the learned potential OrbMol-v2, refined in PBE0-D3(BJ). It was followed downhill to both sides in PBE0-D3(BJ) too.", "check_against_measurements": "This kind of step is unchecked, as the check had no such case. A check on 9 measured activation energies (of β-hydride elimination from alkyls of B, Al and Ga, and of the decay of SiH4, Si2H6 and GeH4) missed its marks, as only 5 gave a saddle in PBE0. With ωB97M-V added for such saddles, 9 of the same cases give one, and ωB97M-V is off by a mean of 10 kJ/mol (6.3%), and most on Si2H6, whose saddle lies under its products. Its changes between like molecules are 83% off, and too few are clear for a verdict.", "from_the_separate_reactants_to_the_saddle_without_tunnelling": {"enthalpy_at_298_K_kJ_per_mol": {"ωB97M-V": 133.4, "PBE0-D3(BJ)": 120.3, "r²SCAN-D4": 116.5, "ωB97M(2)": 145.6, "CCSD(T)": 132.8}, "agreement": "The 5 values agree on its sign. They span 29 kJ/mol, or 22% of ωB97M-V's.", "its_parts_kJ_per_mol": {"ωB97M-V electronic energy": 132.0, "spin–orbit shift": 0.2, "PBE0-D3(BJ) zero-point energy": 7.3, "heating to 298 K": -6.0}, "PBE0-D3(BJ)_entropy_at_298_K_J_per_mol_K": -107, "ωB97M-V_Gibbs_energy_at_1_bar_kJ_per_mol": {"298 K": 165, "500 K": 188, "700 K": 211}, "D3(BJ)_dispersion's_part_of_PBE0's_value_kJ_per_mol": -9.2}, "saddle_in_PBE0-D3(BJ)": {"imaginary_wavenumber_cm⁻¹": 925, "breaking": [{"bond": "H–H", "length_Å": 1.514, "order": 0.22}, {"bond": "Pd–C", "length_Å": 2.158, "order": 0.3}], "forming": [{"bond": "C–H", "length_Å": 1.788, "order": 0.36}, {"bond": "Pd–H", "length_Å": 1.566, "order": 0.57}], "moving_hydrogen's_intrinsic_charge_e": 0.04, "centre's_intrinsic_charge_e": 0.57, "atoms_Å": "Pd 0.000 0.000 0.000; C -1.280 -1.089 -1.327; C -2.491 -0.289 -1.503; C -3.495 -0.848 -0.768; C -2.989 -2.019 -0.108; C -1.677 -2.187 -0.450; H -0.674 -1.306 -2.202; H -2.565 0.579 -2.142; H -4.504 -0.469 -0.678; H -3.560 -2.659 0.552; H -1.035 -3.006 -0.160; C 0.795 1.212 1.600; C -0.465 0.649 1.997; C -1.621 0.918 1.293; H 0.811 2.224 1.209; H 1.671 0.943 2.176; H -0.463 -0.172 2.706; H -1.732 1.830 0.718; H -2.517 0.342 1.472; H 1.095 -0.394 -1.048; H 1.507 0.375 0.189"}}, "rates": {"method": "Transition-state theory for this one path, with no tunnelling or recrossing, for a free precursor molecule in 100 Pa of the co-reactant. It's capped where the step or its reverse would outrun the collisions of hard spheres 5 Å across. Oxidative addition followed by reductive elimination, a common path on a centre with d electrons to spare, wasn't searched. It's the forward rate alone, in the high-pressure limit, so a small molecule at a reactor's pressure can be far slower, and a surface far faster. The rates aren't checked against measurements, and an error of 10 kJ/mol changes one 8-fold at 300 °C. The methods share their entropies, whose error can be tenfold too, and isn't in the spread.", "200 °C": {"log10_of_the_rate_per_s": {"ωB97M-V": -10.4, "PBE0-D3(BJ)": -8.9, "r²SCAN-D4": -8.5, "ωB97M(2)": -11.8, "CCSD(T)": -10.3}, "spread_across_methods_in_powers_of_ten": 3.2, "in_ωB97M-V": {"set_by": "the saddle", "ΔH_kJ_per_mol": 132, "log10_of_the_prefactor_of_exp(−ΔH/RT)_per_s": 4.1}}, "300 °C": {"log10_of_the_rate_per_s": {"ωB97M-V": -7.8, "PBE0-D3(BJ)": -6.6, "r²SCAN-D4": -6.3, "ωB97M(2)": -8.9, "CCSD(T)": -7.8}, "spread_across_methods_in_powers_of_ten": 2.7, "in_ωB97M-V": {"set_by": "the saddle", "ΔH_kJ_per_mol": 131, "log10_of_the_prefactor_of_exp(−ΔH/RT)_per_s": 4.1}}, "400 °C": {"log10_of_the_rate_per_s": {"ωB97M-V": -6.0, "PBE0-D3(BJ)": -5.0, "r²SCAN-D4": -4.7, "ωB97M(2)": -6.9, "CCSD(T)": -5.9}, "spread_across_methods_in_powers_of_ten": 2.3, "in_ωB97M-V": {"set_by": "the saddle", "ΔH_kJ_per_mol": 130, "log10_of_the_prefactor_of_exp(−ΔH/RT)_per_s": 4.1}}}, "species": [{"species": "PdCp(allyl)", "name": "(allyl)(cyclopentadienyl)palladium", "formula": "C8H10Pd", "spin": "singlet", "spins_tried": ["singlet", "triplet"], "starts_relaxed": {"by the learned potential": 38, "by DFT, until clearly higher": 3}, "in_PBE0-D3(BJ)": {"bonds_to_the_centre": [{"ligand": "Cp", "count": 1, "binds": "by 5 of its 5 possible donor atoms", "distances_Å": {"Pd–C": [2.273, 2.274, 2.287, 2.411, 2.414]}, "sum_of_those_bonds'_orders": 0.74, "ligand's_intrinsic_charge_e": -0.51}, {"ligand": "allyl", "count": 1, "binds": "by 3 of its 3 possible donor atoms", "distances_Å": {"Pd–C": [2.066, 2.117, 2.117]}, "sum_of_those_bonds'_orders": 1.34, "ligand's_intrinsic_charge_e": -0.2}], "angles_degrees": {"Cp–Pd–allyl": [175]}, "centre's_charge_e": {"intrinsic": 0.72, "Bader": 0.37}, "dipole_moment_D": 1.22, "highest_filled_level_eV": -5.47, "orbital_gap_eV": 4.35, "zero_point_energy_kJ_per_mol": 405.0, "entropy_at_298_K_J_per_mol_K": 392, "strongest_harmonic_infrared_bands_[cm⁻¹,km/mol]": [[283, 16], [567, 17], [784, 95], [1040, 33], [1399, 22]], "atoms_Å": "Pd 0.000 0.000 0.000; C -2.077 -0.311 -0.872; C -1.760 -1.613 -0.356; C -0.640 -2.080 -1.038; C -0.251 -1.075 -1.988; C -1.200 -0.026 -1.947; H -2.914 0.297 -0.563; H -2.281 -2.114 0.445; H -0.127 -3.014 -0.868; H 0.566 -1.159 -2.688; H -1.220 0.848 -2.577; C 1.998 0.525 0.461; C 1.187 0.497 1.616; C 0.067 1.357 1.624; H 2.177 1.463 -0.053; H 2.764 -0.231 0.332; H 1.295 -0.287 2.357; H 0.136 2.342 1.174; H -0.678 1.251 2.403"}}, {"species": "H2", "name": "hydrogen", "formula": "H2", "smiles": "[H][H]", "spin": "singlet"}, {"species": "PdCpH", "name": "(cyclopentadienyl)hydridopalladium", "formula": "C5H6Pd", "spin": "singlet", "spins_tried": ["singlet", "triplet"], "electronic_energies_of_other_low_spins_over_this_one_kJ_per_mol": {"triplet": {"ωB97M-V": 45.4, "PBE0-D3(BJ)": 36.0, "r²SCAN-D4": 27.3, "ωB97M(2)": 44.8}}, "starts_relaxed": {"by the learned potential": 50, "by DFT, until clearly higher": 2}, "in_PBE0-D3(BJ)": {"bonds_to_the_centre": [{"ligand": "Cp", "count": 1, "binds": "by 3 of its 5 possible donor atoms", "distances_Å": {"Pd–C": [2.088, 2.364, 2.366, 2.582, 2.583]}, "sum_of_those_bonds'_orders": 0.98, "ligand's_intrinsic_charge_e": -0.37}, {"ligand": "H", "count": 1, "distances_Å": {"Pd–H": 1.531}, "bond_order": 0.7, "relaxed_force_constant_N_per_m": 255, "ligand's_intrinsic_charge_e": -0.15}], "angles_degrees": {"Cp–Pd–H": [110]}, "centre's_charge_e": {"intrinsic": 0.52, "Bader": 0.27}, "dipole_moment_D": 1.11, "highest_filled_level_eV": -5.67, "orbital_gap_eV": 3.11, "zero_point_energy_kJ_per_mol": 235.7, "entropy_at_298_K_J_per_mol_K": 333, "strongest_harmonic_infrared_bands_[cm⁻¹,km/mol]": [[618, 29], [769, 104], [1411, 37], [1446, 33], [2104, 347]], "atoms_Å": "Pd 0.000 0.000 0.000; C 1.593 1.318 0.288; C 1.138 1.239 1.664; C 1.465 -0.021 2.127; C 2.220 -0.714 1.108; C 2.361 0.116 0.012; H 1.610 2.216 -0.310; H 0.608 2.013 2.196; H 1.214 -0.426 3.096; H 2.616 -1.714 1.202; H 2.899 -0.090 -0.899; H -0.655 0.867 -1.078"}}, {"species": "propene", "name": "propene", "formula": "C3H6", "smiles": "C=CC", "spin": "singlet"}], "run_times": ["search over shapes, conformers and spins, with the learned potential OrbMol-v2, 4 runs (2 to 19 atoms): 10 to 121 s each on 4 vCPUs (AMD EPYC).", "PBE0-D3(BJ) relaxations and vibrations, in the DFT code (19 atoms): 261 s on 8 vCPUs (AMD EPYC).", "single points in four functionals, with PBE0's charges and bond orders, in the DFT code, 2 runs (19 to 21 atoms): 153 to 218 s each on 8 vCPUs (AMD EPYC).", "PBE0-D3(BJ) relaxations and vibrations, in the DFT code, 3 runs (2 to 12 atoms): 3 to 334 s each on 4 vCPUs (AMD EPYC).", "single points in four functionals, with PBE0's charges and bond orders, in the DFT code, 4 runs (2 to 12 atoms): 10 to 404 s each on 4 vCPUs (AMD EPYC).", "PBE0 single points without and with spin–orbit coupling, in the DFT code, 2 runs (19 to 21 atoms): 12 to 14 s each on 8 vCPUs (AMD EPYC).", "CCSD(T) in a triple-zeta basis, and MP2 in a quadruple-zeta one, in the DFT code, 2 runs (19 to 21 atoms): 344 to 388 s each on 32 vCPUs (AMD EPYC).", "PBE0 single points without and with spin–orbit coupling, in the DFT code, 3 runs (2 to 12 atoms): 3 to 24 s each on 4 vCPUs (AMD EPYC).", "CCSD(T) in a triple-zeta basis, and MP2 in a quadruple-zeta one, in the DFT code (2 atoms): 3 s on 4 vCPUs (AMD EPYC).", "CCSD(T) in a triple-zeta basis, and MP2 in a quadruple-zeta one, in the DFT code (12 atoms): 77 s on 16 vCPUs (AMD EPYC).", "CCSD(T) in a triple-zeta basis, and MP2 in a quadruple-zeta one, in the DFT code (9 atoms): 7 s on 8 vCPUs (AMD EPYC).", "search for the saddle point, with the learned potential OrbMol-v2 (21 atoms): 421 s on 4 vCPUs (AMD EPYC).", "PBE0-D3(BJ) saddle search and vibrations, in the DFT code (21 atoms): 475 s on 8 vCPUs (AMD EPYC)."]}